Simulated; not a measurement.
{"formula": "SnO2", "space_group": "P4_2/mnm", "property": "a first look at the mean thermal expansion and, from orthorhombic up, each axis's", "method": {"name": "quasi-harmonic phonons in a learned potential, starting from the crystal as relaxed in r²SCAN", "program": "the learned potential PET-MAD", "settings": {"potential": "PET-MAD"}, "run_in": "PET-MAD", "by_quantity": ["bulk modulus: PET-MAD, Reuss's bound at 300 K, on a structure that the potential relaxed and DFT didn't", "Grüneisen parameter: PET-MAD, quasi-harmonic to first order, on a structure that the potential relaxed and DFT didn't, at 300 K", "heat capacity: PET-MAD, quasi-harmonic to first order, at constant pressure, on a structure that the potential relaxed and DFT didn't, at 300 K", "linear thermal expansion: PET-MAD, quasi-harmonic to first order, on a structure that the potential relaxed and DFT didn't, at 300 K; a mean over directions", "mean linear thermal expansion: PET-MAD, quasi-harmonic to first order, on a structure that the potential relaxed and DFT didn't; a mean over directions"], "in_general": "The potential, not DFT, relaxes the crystal, whose phonons are calculated with it pulled and pushed. Grüneisen's relation gives the expansion, at the volume of 0 K. A potential's phonons can change erratically with strain. Which axis expands most is often wrong. The potential gives the forces and stresses. Our own scripts relax the crystal and take its compliance and force constants by finite differences, phonopy interpolates those, and the scripts sum over the modes.", "caveats": ["This first-order formula was chosen here over the full quasi-harmonic one because it matched measured expansions better, and this crystal may have been among those compared."]}, "caution": "Some of these results are doubtful; see the notes after them.", "values": {"mean_linear_thermal_expansion_at_300_K_by_a_learned_potential_in_10⁻⁶/K": 4.5, "mean_linear_thermal_expansion_from_300_to_1000_K_by_a_learned_potential_in_10⁻⁶/K": 6.0, "mean_Grüneisen_parameter_at_300_K_by_a_learned_potential": 1.03, "thermal_pressure_coefficient_at_300_K_by_a_learned_potential_in_MPa/K": 2.6, "Reuss_bulk_modulus_at_300_K_by_a_learned_potential_in_GPa": "190.1 (and 198.4 at 0 K without vibrations)", "heat_capacity_at_constant_pressure_at_300_K_by_a_learned_potential_in_J/(K·mol_of_atoms)": 18.6, "thermal_expansion_along_a_at_300_K_by_a_learned_potential_in_10⁻⁶/K": 7.0, "thermal_expansion_along_b_at_300_K_by_a_learned_potential_in_10⁻⁶/K": 7.0, "thermal_expansion_along_c_at_300_K_by_a_learned_potential_in_10⁻⁶/K": -0.4}, "structure": {"cell": {"a": 4.76, "c": 3.201}, "sites": [["Sn", "2a", 0, 0, 0], ["O", "4f", 0.3059, 0.3059, 0]], "relaxed_in": "r²SCAN", "starting_structure": "a measured one from the Crystallography Open Database"}, "notes_on_the_results": {"notes": ["Thermal expansion, quasi-harmonic to first order, in the learned potential PET-MAD, which learned r²SCAN. The potential itself relaxed the crystal, to 12.09 Å³ per atom, and every value here is for that structure, which DFT didn't relax. The phonons are on a dense mesh, with the crystal pulled and pushed a little. The axes are those of its cell in P4_2/mnm, with a = 4.76 and c = 3.21 Å. The values along them are very unsure: the length of our pulls alone can part two equivalent directions by 10 × 10⁻⁶/K, as it did when hcp Zr was treated as orthorhombic. It leaves out electrons, spins, defects, melting and other changes of phase, and any anharmonicity beyond the modes' shift with strain.", "At 300 K the mean linear coefficient is 4.5 × 10⁻⁶/K: 7.0 across c and −0.4 along c. The mean coefficient is 1.2 at 100 K, 3.1 at 200 K, 5.3 at 400 K, 5.8 at 500 K, 6.2 at 700 K, 6.5 at 1000 K and 6.6 at 1300 K, and averages 6.0 from 300 to 1000 K. The modes and the stiffness are kept as at 0 K, so a real crystal's coefficient usually rises further when hot.", "At 300 K the coefficient is the mean Grüneisen parameter, 1.03, times the heat capacity, 2.53 J/(K cm³), over three times the bulk modulus, 192.1 GPa by Reuss's bound, all at the volume that zero-point motion gives at 0 K. The first two multiply to the thermal pressure coefficient, by which the pressure rises at fixed volume: 2.60 MPa/K.", "The lowest third of the modes, at 166 cm⁻¹ on average and with 68% of their kinetic energy on Sn, have a Grüneisen parameter of 0.68, and add 1.3 × 10⁻⁶/K to the mean coefficient. For the middle third (354 cm⁻¹, 73% on O) those are 1.02 and 1.6, and for the highest (623 cm⁻¹, 96% on O) 1.68 and 1.7.", "If the cell were held, the thermal pressure would grow by 2.77 across c and 1.83 along c, in MPa/K. The compliances that turn that into strain, at the volume of 0 K, are S₁₁ + S₁₂ = 3.25, S₁₃ = −1.11 and S₃₃ = 3.16 per TPa.", "Zero-point motion changes the static crystal's volume by +0.67%, and warming to 300 K by a further +0.20%. That takes the bulk modulus from the static crystal's 198.4 GPa to 190.1. The heat capacity at 300 K is 18.6 J/(K·mol of atoms) at constant volume, and 18.6 at constant pressure."], "on_the_method": {"caveats": ["The phonons are on a dense mesh, with the crystal pulled and pushed a little. The axes are those of its cell in P4_2/mnm, with a = 4.76 and c = 3.21 Å. The values along them are very unsure: the length of our pulls alone can part two equivalent directions by 10 × 10⁻⁶/K, as it did when hcp Zr was treated as orthorhombic. It leaves out electrons, spins, defects, melting and other changes of phase, and any anharmonicity beyond the modes' shift with strain."]}}, "run_times": {"this_calculation": ["The learned potential PET-MAD, relaxation (6 atoms): 14 s on 4 vCPUs (AMD EPYC).", "The learned potential PET-MAD, relaxation, and quasi-harmonic phonons in supercells (6-atom unit cell): 95 s on 4 vCPUs (AMD EPYC).", "Together these used 7.3 vCPU-minutes."]}}